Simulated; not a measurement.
{"formula": "SrAl2Cl8", "space_group": "I4_1/acd", "property": "Bader charges", "method": {"name": "r²SCAN+rVV10, with Bader's analysis of the density", "program": "our DFT code", "known_error": "In our tests on over 100 crystals, our DFT code's and VASP's mean charges of an element differed by 0.01 e in the median, and by about 0.3 e at most, in perchlorates, where our DFT code's match a calculation with all the electrons."}, "notes": ["A Bader charge is not an oxidation state: in a salt it's usually smaller, and in an alloy it also counts how the atoms share the space.", "Our own script averages the atoms' charges, and gives any maximum of the density on a bond between two like atoms of a non-metal or metalloid to those atoms.", "The remaining notes are on the crystal's structure and ground state.", "A real form can lie above another if it is made at high pressure or temperature. DFT can also misrank two forms, as r²SCAN puts rutile above anatase, and hcp Co above bcc.", "The gap of a halide in r²SCAN+rVV10 is typically 25 to 35% too narrow, by our tests."], "structure": {"origin_choice": 2, "cell": {"a": 11.23, "c": 20.576}, "sites": [["Sr", "8b", 0, 0.25, 0.125], ["Al", "16e", 0.0346, 0, 0.25], ["Cl", "32g", 0.0708, 0.0064, 0.8365], ["Cl", "32g", 0.0931, 0.1085, 0.0124]], "relaxed_in": "r²SCAN+rVV10", "starting_structure": "a calculated one from the Materials Project"}, "values": {"mean_charges_e": {"Sr": 1.65, "Al": 2.46, "Cl": -0.82}, "mean_basin_volumes_Å3": {"Sr": 18.8, "Al": 4.5, "Cl": 35.5}}, "ground_state": {"method": "r²SCAN+rVV10", "program": "our DFT code", "energy_above_hull_meV_per_atom": 11, "magnetic_order": "none"}, "notes_on_the_results": {"notes": ["The basins leave out 4% of the cell, where the density is under 0.001 electrons per bohr³.", "The remaining notes are on the crystal's structure and ground state.", "The crystal lies 11 meV per atom above another structure of this formula, one from the Materials Project in space group P2/c."]}, "run_times": {"this_property": ["Our DFT code, r²SCAN+rVV10 single point with Bader charges (44 atoms, 32 k-points): 31 s on 16 vCPUs (AMD EPYC)."]}}